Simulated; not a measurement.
{"material": "amorphous SiO₂/largely crystalline HfO₂ with an oxide layer of 50% Al and 50% Sc", "family": "dipole layers between amorphous silica and largely crystalline hafnia", "design": {"dopant": "Sc", "codopant": "Al", "share": 50}, "added_cations_1e14_per_cm2": {"Al": 3.63, "Sc": 3.63}, "method": "Learned potentials made this structure. NEP89 quenched the two films, and PET-MAD relaxed them, and then, with every mass set to 25 u, melted the middle of the stack at 5000 K, held it at 3200 K for 4.5 ps, cooled it to 1400 K in 9 ps and then to 100 K, and relaxed it. r²SCAN at 500 eV (PAW, Γ point, dipole correction) then relaxed it for up to 12 steps, towards 0.12 eV/Å. Atoms tagged 0 stayed where the potentials put them, and those tagged 2 moved as one body. The undoped stacks' and crystalline oxides' values were calculated beforehand in the DFT code, with the same PAW files. A threshold shift is the vacuum step of a blank, which is the same stack with a layer of HfO₂, less this stack's.", "check_against_measurements": "This method missed its check: for six elements, differences between mean shifts were 0.32 V off, where 0.25 was allowed and predicting no change gives 0.44. That supports a large change's direction, and not its size. The other quantities are unchecked. Measured with Al alone, in other stacks: +40 mV for each 10¹⁴/cm² (Suarez-Segovia et al., IEEE Electron Device Letters), and +0.12 V for 0.56 nm of its oxide (Zheng et al., IEEE Transactions on Electron Devices, 2022). Measured with Sc alone, in other stacks: −0.05 V for a whole film of its oxide, with fixed charge taken out (Adachi et al., ECS Transactions 11(4), 157, 2007).", "limits": "There is no silicon channel, gate metal or fixed charge, and the layer was put at the interface by hand. The potentials have no explicit long-range electrostatics. PET-MAD's energies favour large dipoles more than r²SCAN's do, so it probably exaggerates differences between layers. The slab's free faces can set its gap. The melt's height is fixed by an assumed volume for each oxide, which the added thickness mostly repeats.", "note": "This is one small glass. Its step scatters from glass to glass by 0.6 to 1.2 V, depending on the layer, so only the mean of many is a prediction. A state's shares are as the DFT code divides it among the atoms, and another division would give other shares.", "zero_of_the_shifts": "The blank only adds HfO₂ to HfO₂, which should shift nothing, yet its vacuum step lies 0.26 ± 0.05 V from that of the stack with no layer, for an unknown cause. So the zero of these shifts is unsure by about that much, and those from the blank were mostly more negative than the measured ones. This layer's mean shift is negative from the blank and positive from the stack with no layer, so the calculation doesn't show which way it moves a threshold.", "threshold_shift_of_all_cells_V": {"mean": -0.108, "standard_error": 0.071, "cells": 127, "mean_from_the_stack_with_no_layer": 0.156}, "r2SCAN": {"vacuum_step_hafnia_less_silica_eV": -1.88, "slab_gap_eV": 3.97, "highest_filled_state_shares": {"O": 0.93, "Si": 0.02, "Hf": 0.02, "Sc": 0.02, "Al": 0.01}, "lowest_empty_state_shares": {"O": 0.4, "Si": 0.0, "Hf": 0.6, "Sc": 0.0, "Al": 0.0}, "threshold_shift_V": 0.184, "largest_force_left_eV_per_angstrom": 0.11, "dopants": {"Al": {"effective_coordination_number": 3.87, "oxygen_bond_angstrom": 1.767, "share_of_its_oxygens_on_Si": 0.47, "share_of_its_oxygens_on_Hf": 0.4}, "Sc": {"effective_coordination_number": 3.85, "oxygen_bond_angstrom": 2.025, "share_of_its_oxygens_on_Si": 0.35, "share_of_its_oxygens_on_Hf": 0.53}}, "Si_O_Si_bridges": 42, "oxygens_on_one_Si": 12, "O_O_bonds": 0}, "structure_from_the_learned_potentials": {"cell_angstrom": [10.5, 10.5, 29.0], "elements": "O O O O O Si Si O O O O O O O Si O O Si O O O Si Si Si Si O O Si O O O Si O Si O O O O O O O Si O O O Si O Si O O Si Si O O Si O Si O O Si Si O O O Si O Si O O Si O Si O O O O Hf Hf O Hf Hf O O O O O O O O Hf O O Hf Hf O Hf O Hf Hf O O O Hf O Hf Hf O Hf O Hf O O O O Hf O Hf Hf O Hf O Hf O Hf O O O O O O O O O O O O O O O Hf Hf Hf O O Sc O O O O O O Al Al Al Sc Sc O Al O O Sc O O O", "tags": "00010000110000011110000101110100111110010010011010111110110100111001111021121221221111122221212221111121122211212212122211121112221211222121211211111111111111111111", "positions_angstrom": [[8.595, 2.858, 5.423], [7.49, 2.323, 7.733], [4.572, 2.184, 8.018], [3.787, 6.778, 12.465], [8.938, 7.068, 8.675], [7.246, 3.088, 6.324], [4.482, 1.883, 6.429], [7.182, 4.684, 6.607], [7.438, 3.394, 12.105], [3.228, 2.236, 10.423], [0.291, 10.341, 8.088], [3.583, 8.041, 5.971], [9.866, 8.601, 6.382], [5.073, 6.066, 6.536], [10.054, 2.414, 6.025], [9.78, 4.328, 11.827], [1.854, 7.596, 10.621], [4.611, 1.924, 9.611], [5.635, 2.93, 10.38], [5.875, 2.416, 5.744], [7.478, 7.368, 6.573], [3.532, 6.531, 6.575], [8.811, 2.454, 8.656], [3.357, 7.025, 10.925], [6.568, 6.095, 7.11], [8.626, 3.704, 9.614], [2.315, 10.323, 10.365], [5.796, 3.172, 12.02], [2.935, 6.519, 8.096], [3.448, 5.54, 10.217], [10.207, 0.818, 5.688], [3.209, 9.513, 6.559], [5.09, 4.491, 12.7], [0.498, 8.283, 11.243], [4.519, 0.229, 17.733], [1.003, 1.949, 11.704], [8.993, 1.138, 9.591], [2.65, 5.409, 5.762], [6.499, 6.269, 8.731], [4.796, 0.298, 9.72], [4.184, 0.282, 6.184], [2.167, 3.931, 6.303], [0.96, 5.195, 9.921], [8.343, 9.506, 8.2], [10.048, 2.59, 7.636], [7.67, 6.856, 9.746], [8.449, 1.185, 14.512], [9.527, 10.202, 9.098], [7.723, 5.717, 10.886], [0.786, 3.398, 5.599], [4.273, 5.642, 13.534], [2.323, 1.192, 11.275], [10.147, 9.309, 10.306], [4.216, 8.276, 10.319], [0.382, 5.534, 11.417], [2.064, 4.099, 7.937], [3.636, 9.646, 9.655], [5.371, 1.855, 12.748], [1.741, 9.798, 5.964], [8.321, 4.262, 11.08], [8.673, 8.107, 7.406], [3.147, 9.31, 8.161], [10.052, 6.943, 11.382], [8.513, 9.876, 12.494], [7.224, 8.93, 12.081], [3.262, 2.797, 5.898], [2.335, 5.307, 9.008], [7.417, 8.19, 10.634], [7.156, 7.927, 13.388], [9.182, 10.352, 13.904], [5.876, 9.759, 12.028], [0.245, 10.005, 6.498], [3.982, 2.713, 23.51], [2.577, 2.55, 19.33], [4.525, 2.189, 15.259], [1.541, 2.712, 23.571], [9.226, 1.011, 19.448], [2.69, 4.462, 23.145], [9.19, 7.962, 21.556], [3.725, 0.533, 15.903], [0.102, 6.211, 22.046], [9.231, 9.717, 23.506], [2.3, 4.503, 17.557], [10.258, 9.744, 19.949], [10.492, 2.718, 19.883], [5.256, 9.846, 19.97], [3.006, 0.48, 12.677], [9.23, 2.716, 23.509], [6.789, 2.714, 23.564], [2.689, 0.962, 23.144], [6.47, 0.964, 21.745], [7.374, 4.723, 18.575], [7.936, 4.463, 23.138], [3.655, 4.438, 19.347], [1.541, 9.71, 23.569], [0.104, 2.714, 22.04], [9.193, 0.97, 21.553], [1.058, 2.755, 17.918], [3.678, 0.779, 19.509], [8.079, 10.064, 18.656], [4.982, 6.121, 19.744], [6.812, 9.647, 16.316], [2.69, 7.96, 23.146], [2.617, 9.687, 19.628], [1.01, 6.198, 17.843], [5.352, 6.214, 22.036], [6.466, 4.464, 21.747], [7.937, 7.963, 23.138], [7.227, 7.666, 18.968], [6.085, 8.157, 14.984], [3.942, 0.964, 21.559], [0.524, 6.182, 15.651], [6.79, 6.214, 23.562], [3.983, 9.716, 23.516], [9.136, 8.149, 19.391], [3.941, 7.968, 21.559], [3.386, 7.838, 19.288], [7.939, 0.964, 23.136], [1.218, 0.963, 21.755], [0.105, 9.711, 22.04], [10.076, 6.249, 19.794], [9.131, 4.32, 19.478], [2.193, 7.722, 17.739], [5.352, 2.714, 22.037], [7.942, 2.588, 19.687], [9.966, 1.426, 17.61], [6.888, 1.94, 17.349], [1.216, 4.464, 21.759], [1.543, 6.211, 23.577], [3.986, 6.214, 23.513], [9.865, 7.583, 17.617], [6.791, 9.714, 23.564], [4.913, 7.889, 17.745], [2.242, 10.009, 15.195], [9.187, 4.47, 21.554], [3.939, 4.468, 21.556], [9.231, 6.213, 23.518], [5.151, 2.783, 19.796], [1.218, 7.958, 21.757], [6.178, 9.451, 18.218], [5.352, 9.715, 22.041], [6.171, 6.223, 17.929], [5.067, 6.475, 14.671], [6.468, 7.965, 21.747], [8.11, 0.799, 16.45], [10.267, 4.368, 17.852], [1.322, 5.553, 12.693], [0.149, 0.545, 13.673], [3.106, 4.925, 14.503], [4.884, 9.844, 14.533], [0.954, 8.82, 12.67], [4.858, 0.246, 12.992], [1.29, 5.13, 14.389], [1.638, 10.086, 13.614], [3.659, 3.646, 16.091], [10.282, 2.515, 13.183], [2.414, 2.004, 16.675], [6.522, 3.049, 18.641], [0.59, 3.537, 14.516], [9.276, 9.186, 15.026], [9.31, 7.37, 15.757], [2.368, 6.038, 19.601], [4.948, 4.438, 17.656], [7.267, 6.901, 16.248]]}, "structure_after_r2SCAN": {"cell_angstrom": [10.5, 10.5, 29.0], "elements": "O O O O O Si Si O O O O O O O Si O O Si O O O Si Si Si Si O O Si O O O Si O Si O O O O O O O Si O O O Si O Si O O Si Si O O Si O Si O O Si Si O O O Si O Si O O Si O Si O O O O Hf Hf O Hf Hf O O O O O O O O Hf O O Hf Hf O Hf O Hf Hf O O O Hf O Hf Hf O Hf O Hf O O O O Hf O Hf Hf O Hf O Hf O Hf O O O O O O O O O O O O O O O Hf Hf Hf O O Sc O O O O O O Al Al Al Sc Sc O Al O O Sc O O O", "tags": "00010000110000011110000101110100111110010010011010111110110100111001111021121221221111122221212221111121122211212212122211121112221211222121211211111111111111111111", "positions_angstrom": [[8.595, 2.858, 5.423], [7.49, 2.323, 7.733], [4.572, 2.184, 8.018], [3.837, 6.744, 12.446], [8.938, 7.068, 8.675], [7.246, 3.088, 6.324], [4.482, 1.883, 6.429], [7.182, 4.684, 6.607], [7.483, 3.361, 12.075], [3.3, 2.212, 10.445], [0.291, 10.341, 8.088], [3.583, 8.041, 5.971], [9.866, 8.601, 6.382], [5.073, 6.066, 6.536], [10.054, 2.414, 6.025], [9.8, 4.314, 11.814], [1.876, 7.568, 10.583], [4.656, 1.898, 9.592], [5.702, 2.916, 10.314], [5.875, 2.416, 5.744], [7.478, 7.368, 6.573], [3.532, 6.531, 6.575], [8.811, 2.454, 8.656], [3.38, 7.003, 10.906], [6.568, 6.095, 7.11], [8.648, 3.722, 9.596], [2.359, 10.306, 10.362], [5.85, 3.13, 11.953], [2.935, 6.519, 8.096], [3.45, 5.514, 10.211], [10.207, 0.818, 5.688], [3.209, 9.513, 6.559], [5.147, 4.444, 12.635], [0.514, 8.248, 11.194], [4.615, 0.099, 17.57], [1.024, 1.935, 11.634], [8.992, 1.139, 9.597], [2.65, 5.409, 5.762], [6.499, 6.269, 8.731], [4.84, 0.273, 9.679], [4.184, 0.282, 6.184], [2.167, 3.931, 6.303], [0.949, 5.189, 9.883], [8.343, 9.506, 8.2], [10.048, 2.59, 7.636], [7.673, 6.838, 9.726], [8.5, 1.148, 14.349], [9.527, 10.202, 9.098], [7.742, 5.716, 10.884], [0.786, 3.398, 5.599], [4.314, 5.566, 13.473], [2.36, 1.177, 11.26], [10.165, 9.29, 10.285], [4.236, 8.256, 10.309], [0.397, 5.507, 11.379], [2.064, 4.099, 7.937], [3.67, 9.632, 9.64], [5.421, 1.8, 12.644], [1.741, 9.798, 5.964], [8.345, 4.261, 11.064], [8.673, 8.107, 7.406], [3.147, 9.31, 8.161], [10.067, 6.914, 11.354], [8.533, 9.805, 12.395], [7.215, 8.904, 12.001], [3.262, 2.797, 5.898], [2.335, 5.307, 9.008], [7.397, 8.187, 10.56], [7.128, 7.861, 13.269], [9.222, 10.297, 13.776], [5.891, 9.76, 11.966], [0.245, 10.005, 6.498], [4.09, 2.59, 23.31], [2.676, 2.435, 19.162], [4.499, 1.986, 15.042], [1.648, 2.589, 23.37], [9.327, 0.882, 19.247], [2.798, 4.338, 22.944], [9.298, 7.838, 21.356], [3.714, 0.365, 15.793], [0.209, 6.088, 21.846], [9.339, 9.593, 23.306], [2.386, 4.369, 17.377], [10.349, 9.623, 19.752], [10.589, 2.598, 19.684], [5.363, 9.724, 19.78], [3.023, 0.46, 12.67], [9.338, 2.592, 23.308], [6.897, 2.59, 23.363], [2.797, 0.838, 22.943], [6.578, 0.841, 21.545], [7.459, 4.602, 18.393], [8.044, 4.34, 22.937], [3.747, 4.304, 19.156], [1.648, 9.586, 23.369], [0.211, 2.59, 21.84], [9.3, 0.846, 21.352], [1.125, 2.652, 17.749], [3.764, 0.651, 19.324], [8.177, 9.945, 18.444], [5.081, 6.004, 19.531], [6.859, 9.554, 16.143], [2.797, 7.837, 22.946], [2.725, 9.549, 19.438], [1.104, 6.088, 17.663], [5.459, 6.09, 21.836], [6.574, 4.341, 21.546], [8.044, 7.839, 22.938], [7.328, 7.531, 18.756], [6.089, 8.066, 14.875], [4.05, 0.841, 21.358], [0.592, 6.085, 15.515], [6.898, 6.091, 23.361], [4.091, 9.593, 23.315], [9.224, 8.026, 19.199], [4.049, 7.844, 21.359], [3.503, 7.698, 19.085], [8.047, 0.841, 22.935], [1.326, 0.839, 21.554], [0.213, 9.588, 21.839], [10.173, 6.128, 19.598], [9.212, 4.201, 19.282], [2.33, 7.576, 17.529], [5.46, 2.59, 21.837], [8.04, 2.456, 19.475], [10.043, 1.32, 17.413], [6.953, 1.831, 17.15], [1.324, 4.341, 21.558], [1.65, 6.088, 23.376], [4.093, 6.09, 23.312], [9.985, 7.493, 17.446], [6.898, 9.591, 23.364], [5.016, 7.755, 17.53], [2.215, 9.827, 15.142], [9.295, 4.346, 21.353], [4.046, 4.344, 21.356], [9.339, 6.089, 23.317], [5.26, 2.67, 19.612], [1.326, 7.834, 21.557], [6.277, 9.31, 18.041], [5.459, 9.591, 21.84], [6.264, 6.081, 17.703], [5.105, 6.337, 14.658], [6.575, 7.841, 21.547], [8.184, 0.683, 16.28], [10.342, 4.264, 17.663], [1.379, 5.507, 12.617], [0.192, 0.476, 13.566], [3.143, 4.802, 14.387], [4.866, 9.697, 14.423], [0.974, 8.744, 12.633], [4.874, 0.22, 12.953], [1.342, 5.023, 14.283], [1.665, 10.008, 13.556], [3.737, 3.476, 15.92], [10.284, 2.448, 13.107], [2.483, 1.842, 16.561], [6.614, 2.929, 18.444], [0.623, 3.449, 14.453], [9.288, 9.155, 14.926], [9.392, 7.302, 15.597], [2.464, 5.915, 19.421], [5.04, 4.283, 17.463], [7.388, 6.811, 16.077]]}, "run_times": ["melt and quench of 2 cells with the learned potential PET-MAD, 64 runs (164 atoms): 2,060 to 5,225 s each on 4 vCPUs (AMD EPYC, Intel Xeon).", "r²SCAN relaxation, 128 runs (164 atoms): 98 to 963 s each on 16 vCPUs (AMD EPYC, Intel Xeon).", "HSE06 single point, 4 runs (164 atoms): 377 to 1,376 s each on 16 vCPUs (AMD EPYC, Intel Xeon)."]}